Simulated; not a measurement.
{"formula": "NbTeSe", "space_group": "R3m", "property": "magnetic moments under pressure", "method": {"name": "r²SCAN+rVV10, from cells of slightly less and more volume with the shape and atoms relaxed, at 0 K", "program": "dft", "known_error": "In our tests of r²SCAN on three strongly magnetic metals, the net moment's fall with pressure was within 12% of the measured one in two of them, but three times too small in YFe₂, and in 29 crystals whose d ln m/d ln V was 1 or more, another meta-GGA found no magnetic order in half, and typically differed by a factor of two in the rest."}, "notes": ["Its molecules, chains or layers are only weakly bound to one another, so the modulus, and any slope per GPa, is rough.", "The values leave out spin–orbit coupling.", "The remaining notes are on the crystal's structure and ground state.", "r²SCAN+rVV10 can give a metal moments that are too large, or that the real one lacks, and can choose the wrong order."], "caution": "The crystal's structure or ground state is in some doubt; see the notes after the results.", "values": {"log_moment_slope_with_log_volume": 0.98, "hydrostatic_bulk_modulus_GPa": 34.8}, "structure": {"cell": {"a": 3.586, "c": 20.068}, "sites": [["Nb", "3a", 0, 0, 0], ["Te", "3a", 0, 0, 0.4283], ["Se", "3a", 0, 0, 0.2548]], "relaxed_in": "r²SCAN+rVV10", "starting_structure": "a calculated one, made by putting other elements into a structure from the Materials Project or the Crystallography Open Database and relaxing it with the learned potential PET-OMat"}, "ground_state": {"method": "r²SCAN+rVV10", "program": "dft", "energy_above_hull_meV_per_atom": 16, "magnetic_order": "ferromagnetic", "kind_of_order_is_decided_in_this_method": false}, "notes_on_the_results": {"notes": ["With 2% less and more volume (steps of 0.02 in ln V), and the shape and atoms relaxed, in the same magnetic order, the pressure changes by +0.77 and −0.62 GPa, which is a bulk modulus of 34.8 GPa. Each 1% of volume changes a by 0.17% and c by 0.67%.", "The integral of the spin density's size, which is 0.31 μB per atom, changes by −1.80% when squeezed and by +2.12% when stretched, so d ln m/d ln V is 0.98. The net moment changes by −0.009 and +0.012 μB per formula unit.", "The remaining notes are on the crystal's structure and ground state.", "The magnetic order is undecided, since the lowest states are too close to rank with confidence."]}, "run_times": {"this_property": ["r²SCAN+rVV10 relaxation in a fixed cell, 7 runs (3 atoms, 3,200 k-points, spin-polarised): from 20 s (1 step) to 66 s (4 steps) on 16 vCPUs (Intel Xeon), summing to 5.1 min."]}}